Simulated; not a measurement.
{"property": "hyperfine couplings of a paramagnetic defect, as ESR and ENDOR would see them", "host": "diamond", "formula": "C", "defect": "N on a site of C next to an interstitial H", "symbol": "N_C–H_i", "charge": 1, "spin_S": "1/2", "method": "Every coupling is calculated by DFT, and not measured, in the plane-wave PAW program VASP 6.6.1 (a patched build), with the tensors as in Szász, Hornos, Marsman and Gali (Phys. Rev. B 88, 075202). Each is under its method's name: the screened hybrid HSE06; DD-PBE0, an unscreened hybrid with a share of 1/ε∞ = 0.173 of exact exchange (with ε∞ from r²SCAN in our DFT code); the meta-GGA r²SCAN; or the GGA PBEsol. With less exact exchange a trapped carrier tends to spread further. The cell has 216 sites, on r²SCAN's lattice from our DFT code, with the Γ point alone, a cutoff of 400 eV and the PAW files C, H and N. The starting structure and the spin came from an earlier search over sites, shapes and spins, in r²SCAN and HSE06 in our DFT code. HSE06 relaxed it at that spin, aiming at forces under 0.05 eV/Å. Each method was then made self-consistent at that one structure and spin, from HSE06's orbitals. The contact term includes VASP's perturbative term for the core's polarisation at C and N, which VASP finds with a GGA's potential in every method. The calculation is scalar-relativistic, with no spin–orbit coupling, and so has no g shift and no orbital term. It has no vibrations either. Nuclear spins, moments and abundances are from EasySpin's table, after Stone (IAEA INDC(NDS)-0658 and 0650).", "lab_check": "For nuclei other than transition-metal guests' own, the method passed its check against 73 measured couplings of 45 centres: HSE06's median error in a coupling's size was 7%, with 65 within 30%. DD-PBE0's was 7%, r²SCAN's 10% and PBEsol's 19%. HSE06's median error in 16 measured quadrupole couplings' sizes was 8%, and 58 of 71 centres had the point group of their source's model. Signs weren't checked, and many of the measured values were read from abstracts or from others' tables. Another 8 measured centres have no finished calculation.", "known_error": "In tests in HSE06 on a few centres, the largest coupling of the atom with the most spin changed by up to 7% in a cell twice as large (5 centres, in SiC, AlN, Si₃N₄ and HfO₂), by up to 3% with a higher cutoff and finer grids (9 centres), and by under 1% when relaxed further (10). In the first two of those tests, weaker couplings changed by up to 11% and 6%. All of those were at the Γ point. For five more centres in smaller cells of InGaZnO₄, In₂O₃ and ZnO, three of them at a mean-value point, the higher cutoff and finer grids changed none by over 4%. In narrower gaps the spin reaches further, and the errors are larger: for Se⁺ in Si, in PBEsol, 512 sites on a mesh changed the nearest Si's coupling by about 20%, and a weaker one by over a factor of two. Each PAW file was tested on a few small radicals or free ions, against all-electron X2C in PySCF in the same functional, with the coupling's operator by our own code. Each isotope below has VASP's error in a for the worst test with s-like spin, and for the worst with pure p or d spin, whose a comes from polarisation alone, where there was such a test. Those errors are percentages of the all-electron HSE06 value, and a positive one lies on the side away from zero. With p or d spin, much of r²SCAN's and PBEsol's difference from HSE06 in a is this error in the core's treatment, so b and the atoms' spins compare the functionals more fairly. The field gradients weren't tested in that way. Quadrupole couplings of B, Zn, Ga, Ge and In may be somewhat off. Searching 61 defects again, with three times the random moves, found a lower state at 7 of their 183 stable charges (4%).", "definitions": "Couplings are for H = S·A·I, with the state's whole spin S, and include the sign of the isotope's magnetic moment. The isotropic part a is the contact term. The axial part b is half of the dipolar principal value of largest size, so an axial tensor has a + 2b along its axis and a − b across it. At g = 2, 28.0 MHz splits a line by 1 mT. Vzz is the electric field gradient's principal value of largest size, and η is |Vxx − Vyy|/|Vzz|. In the methods other than HSE06, b and Vzz are from the principal values whose axes lie nearest to HSE06's. An atom's spin is the net spin, in electrons, of all the space that is nearer to it than to any other atom, so a vacancy's is shared among its neighbours. The parts by angular momentum are those within its PAW sphere, which misses much of a diffuse orbital and can take in some of a neighbour's. Places are in Å from the defect's middle. They and the axes are in the Cartesian frame of the primitive cell below. A small v is a vacancy.", "structure_in_HSE06": {"in_words": "One H lies between the sites, with 1 N at 1.07 Å and 1 C at 1.20 Å. One N lies 0.34 Å from a 4-fold site of C, with 1 H at 1.07 Å and 3 C at 1.49 Å. Those two atoms are 1.07 Å apart.", "atoms_as_element_x_y_z_spin": ["H -0.31 -0.31 -0.31 0.13", "N 0.31 0.31 0.31 0.23", "C -1.00 -1.00 -1.00 0.41", "C -0.74 1.06 1.06 0.00", "C 1.06 1.06 -0.74 0.00", "C 1.06 -0.74 1.06 0.00", "C 0.08 -1.71 -1.72 0.00", "C -1.72 0.08 -1.72 0.00", "C -1.72 -1.71 0.09 0.00"]}, "spin_on_all_atoms_by_element": {"HSE06": {"C": 0.64, "H": 0.13, "N": 0.23}, "DD-PBE0": {"C": 0.65, "H": 0.13, "N": 0.22}, "r²SCAN": {"C": 0.65, "H": 0.13, "N": 0.22}, "PBEsol": {"C": 0.68, "H": 0.13, "N": 0.2}}, "isotopes": {"¹H": {"I": "1/2", "γ/2π_MHz/T": 42.577, "natural_abundance_percent": 99.9885, "tests_on_radicals": {"with s-like spin": {"all_electron_a_in_HSE06_MHz": 1440, "VASP's_error_percent": {"HSE06": 0, "r²SCAN": 1, "PBEsol": 0}}}}, "¹⁴N": {"I": "1", "γ/2π_MHz/T": 3.078, "Q_barn": 0.02044, "natural_abundance_percent": 99.632, "tests_on_radicals": {"with s-like spin": {"all_electron_a_in_HSE06_MHz": 127, "VASP's_error_percent": {"HSE06": 2, "r²SCAN": 13, "PBEsol": 5}}, "with pure p spin": {"all_electron_a_in_HSE06_MHz": 26.2, "VASP's_error_percent": {"HSE06": 6, "r²SCAN": 67, "PBEsol": 22}}, "VASP's_error_in_b_in_HSE06_percent": 3}}, "¹³C": {"I": "1/2", "γ/2π_MHz/T": 10.708, "natural_abundance_percent": 1.07, "tests_on_radicals": {"with s-like spin": {"all_electron_a_in_HSE06_MHz": 288, "VASP's_error_percent": {"HSE06": 1, "r²SCAN": 9, "PBEsol": 5}}, "with pure p spin": {"all_electron_a_in_HSE06_MHz": 83.2, "VASP's_error_percent": {"HSE06": 5, "r²SCAN": 40, "PBEsol": 19}}, "VASP's_error_in_b_in_HSE06_percent": 3}}}, "about_the_shells": "No symmetry was imposed on the runs. The approximate point group has those of the crystal's operations that keep the nearby atoms within 0.07 Å (0.2 Å in a flexible network, if its bonds match), and the main spins and their couplings within 15%, in HSE06 or on a mesh if one was run. Spins and tensors are averaged over it, since the supercell and its k-point often have less symmetry than the defect. Where they split like nuclei by more than that, the group found is too low. A shell is the nuclei of one element that lie about as far from the defect's middle and whose principal values match within about 5% of the largest, by symmetry or by chance. Its values are their mean, and its place, neighbours and axis are those of one of them. Only the defect's own atoms, those with the most spin and the most strongly coupled are given, and none that lies nearly as close to the defect's image in the next cell. The values are for one frozen structure, whose spin can be gathered on fewer atoms than ESR finds. A real centre that hops or tunnels between like distortions shows their average, and one on another of the host's sites may differ.", "approximate_point_group": "C3v", "shells": [{"nucleus": "¹H", "count": 1, "role": "the defect's own", "place_Å": "-0.31 -0.31 -0.31", "from_the_nearest_atom_with_the_most_spin_Å": 1.2, "neighbours": "1 N at 1.07 Å and 1 C at 1.20 Å", "spin_on_each_atom": {"HSE06": 0.131, "DD-PBE0": 0.131, "r²SCAN": 0.126, "PBEsol": 0.126}, "spin_in_its_sphere_in_HSE06": {"s": -0.001, "p": 0.056}, "isotropic_a_MHz": {"HSE06": -26.1, "DD-PBE0": -16.2, "r²SCAN": -16.1, "PBEsol": 19.1}, "axial_b_MHz": {"HSE06": 73.4, "DD-PBE0": 71.2, "r²SCAN": 72.3, "PBEsol": 62.2}, "principal_values_in_HSE06_MHz": [121, -99.5, -99.5], "axis_of_b_in_HSE06": "0.58 0.58 0.58"}, {"nucleus": "¹⁴N", "count": 1, "role": "the defect's own", "place_Å": "0.31 0.31 0.31", "from_the_nearest_atom_with_the_most_spin_Å": 2.27, "neighbours": "1 H at 1.07 Å and 3 C at 1.49 Å", "spin_on_each_atom": {"HSE06": 0.229, "DD-PBE0": 0.223, "r²SCAN": 0.224, "PBEsol": 0.198}, "spin_in_its_sphere_in_HSE06": {"s": 0.021, "p": 0.192}, "isotropic_a_MHz": {"HSE06": 57.6, "DD-PBE0": 54.3, "r²SCAN": 58.0, "PBEsol": 45.9}, "core's_part_of_a_in_HSE06_MHz": -16.0, "axial_b_MHz": {"HSE06": 15.9, "DD-PBE0": 15.6, "r²SCAN": 15.7, "PBEsol": 13.7}, "principal_values_in_HSE06_MHz": [89.5, 41.7, 41.7], "axis_of_b_in_HSE06": "0.58 0.58 0.58", "quadrupole_coupling_eQVzz/h_MHz": {"HSE06": -2.62, "DD-PBE0": -2.65, "r²SCAN": -2.71, "PBEsol": -2.81}, "η_in_HSE06": 0.0}, {"nucleus": "¹³C", "count": 1, "role": "the one with the most spin in HSE06", "place_Å": "-1.00 -1.00 -1.00", "neighbours": "1 H at 1.20 Å and 3 C at 1.48 Å", "spin_on_each_atom": {"HSE06": 0.413, "DD-PBE0": 0.404, "r²SCAN": 0.411, "PBEsol": 0.363}, "spin_in_its_sphere_in_HSE06": {"s": 0.023, "p": 0.35}, "isotropic_a_MHz": {"HSE06": 79.8, "DD-PBE0": 70.7, "r²SCAN": 115, "PBEsol": 46.7}, "core's_part_of_a_in_HSE06_MHz": -76.8, "axial_b_MHz": {"HSE06": 65.0, "DD-PBE0": 63.8, "r²SCAN": 66.3, "PBEsol": 57.2}, "principal_values_in_HSE06_MHz": [210, 14.8, 14.8], "axis_of_b_in_HSE06": "0.58 0.58 0.58"}, {"nucleus": "¹³C", "count": 3, "place_Å": "-2.60 -0.79 -2.60", "from_the_nearest_atom_with_the_most_spin_Å": 2.27, "neighbours": "4 C at 1.52 to 1.55 Å", "spin_on_each_atom": {"HSE06": 0.034, "DD-PBE0": 0.034, "r²SCAN": 0.035, "PBEsol": 0.036}, "spin_in_its_sphere_in_HSE06": {"s": 0.004, "p": 0.02}, "isotropic_a_MHz": {"HSE06": 26.1, "DD-PBE0": 25.2, "r²SCAN": 28.4, "PBEsol": 22.2}, "core's_part_of_a_in_HSE06_MHz": -3.88, "axial_b_MHz": {"HSE06": 4.46, "DD-PBE0": 4.52, "r²SCAN": 4.69, "PBEsol": 4.65}, "principal_values_in_HSE06_MHz": [35.0, 21.8, 21.4], "axis_of_b_in_HSE06": "0.64 0.44 0.64"}, {"nucleus": "¹³C", "count": 3, "place_Å": "-1.72 0.08 -1.71", "from_the_nearest_atom_with_the_most_spin_Å": 1.48, "neighbours": "4 C at 1.48 to 1.55 Å", "spin_on_each_atom": {"HSE06": 0.003, "DD-PBE0": 0.005, "r²SCAN": 0.002, "PBEsol": 0.012}, "spin_in_its_sphere_in_HSE06": {"s": -0.003, "p": -0.005}, "isotropic_a_MHz": {"HSE06": -18.6, "DD-PBE0": -17.2, "r²SCAN": -17.8, "PBEsol": -13.3}, "core's_part_of_a_in_HSE06_MHz": 0.68, "axial_b_MHz": {"HSE06": 2.07, "DD-PBE0": 2.2, "r²SCAN": 2.33, "PBEsol": 2.55}, "principal_values_in_HSE06_MHz": [-21.6, -19.8, -14.5], "axis_of_b_in_HSE06": "0.71 0.00 0.71"}, {"nucleus": "¹³C", "count": 3, "place_Å": "0.11 -3.47 -3.47", "from_the_nearest_atom_with_the_most_spin_Å": 3.66, "neighbours": "4 C at 1.52 to 1.54 Å", "spin_on_each_atom": {"HSE06": 0.011, "DD-PBE0": 0.011, "r²SCAN": 0.012, "PBEsol": 0.012}, "spin_in_its_sphere_in_HSE06": {"s": 0.001, "p": 0.006}, "isotropic_a_MHz": {"HSE06": 9.13, "DD-PBE0": 9.07, "r²SCAN": 10.2, "PBEsol": 8.82}, "core's_part_of_a_in_HSE06_MHz": -1.16, "axial_b_MHz": {"HSE06": 1.55, "DD-PBE0": 1.58, "r²SCAN": 1.71, "PBEsol": 1.69}, "principal_values_in_HSE06_MHz": [12.2, 7.66, 7.49], "axis_of_b_in_HSE06": "-0.44 0.63 0.63"}, {"nucleus": "¹³C", "count": 6, "place_Å": "-0.78 0.99 -2.55", "from_the_nearest_atom_with_the_most_spin_Å": 2.53, "neighbours": "4 C at 1.53 to 1.56 Å", "spin_on_each_atom": {"HSE06": 0.006, "DD-PBE0": 0.006, "r²SCAN": 0.006, "PBEsol": 0.006}, "spin_in_its_sphere_in_HSE06": {"s": 0.001, "p": 0.003}, "isotropic_a_MHz": {"HSE06": 6.51, "DD-PBE0": 6.4, "r²SCAN": 7.18, "PBEsol": 6.05}, "core's_part_of_a_in_HSE06_MHz": -0.54, "axial_b_MHz": {"HSE06": 1.03, "DD-PBE0": 1.01, "r²SCAN": 1.02, "PBEsol": 0.94}, "principal_values_in_HSE06_MHz": [8.57, 5.61, 5.36], "axis_of_b_in_HSE06": "-0.28 -0.59 0.76"}, {"nucleus": "¹³C", "count": 3, "place_Å": "1.94 0.13 1.94", "from_the_nearest_atom_with_the_most_spin_Å": 4.3, "neighbours": "4 C at 1.51 to 1.55 Å", "spin_on_each_atom": {"HSE06": 0.005, "DD-PBE0": 0.005, "r²SCAN": 0.005, "PBEsol": 0.005}, "spin_in_its_sphere_in_HSE06": {"s": 0.001, "p": 0.002}, "isotropic_a_MHz": {"HSE06": 5.29, "DD-PBE0": 5.25, "r²SCAN": 5.59, "PBEsol": 5.12}, "core's_part_of_a_in_HSE06_MHz": -0.32, "axial_b_MHz": {"HSE06": 0.84, "DD-PBE0": 0.83, "r²SCAN": 0.81, "PBEsol": 0.73}, "principal_values_in_HSE06_MHz": [6.97, 4.51, 4.39], "axis_of_b_in_HSE06": "0.69 0.25 0.69"}], "agreement_between_methods": {"about": "Each is against HSE06. The overlap is 1 − Σ|s − s′|/Σ(|s| + |s′|) over all atoms, and is 1 where their spins are the same. The counts and the mean are over the shells above that have a principal value of 5 MHz or more in HSE06, and the mean is of the changes' sizes, in the principal value whose axis lies nearest to that of HSE06's largest.", "DD-PBE0": {"overlap_of_the_atoms'_spins": 0.98, "shells_with_the_same_sign_of_a": "8 of 8", "same_strongest_shell": true, "mean_change_in_the_largest_principal_value_percent": 3}, "r²SCAN": {"overlap_of_the_atoms'_spins": 0.98, "shells_with_the_same_sign_of_a": "8 of 8", "same_strongest_shell": true, "mean_change_in_the_largest_principal_value_percent": 7}, "PBEsol": {"overlap_of_the_atoms'_spins": 0.91, "shells_with_the_same_sign_of_a": "7 of 8", "same_strongest_shell": true, "mean_change_in_the_largest_principal_value_percent": 13}}, "host_crystal": {"space_group": "Fd-3m", "primitive_cell_Å": ["0.0000 1.7799 -1.7799", "-1.7799 -1.7799 0.0000", "0.0000 1.7799 1.7799"], "supercell_matrix": [[-3, 0, 3], [-3, 0, -3], [-3, -6, -3]], "nearest_image_Å": 10.7}, "run_times": ["a rough start in PBEsol or PBEsol+U, an HSE06 relaxation, and the couplings in HSE06 and then in the three other methods, in VASP (217 atoms): 2,253 s on 16 vCPUs (AMD EPYC)."]}